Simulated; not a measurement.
{"formula": "ScMnRh2", "space_group": "Fm-3m", "property": "orbital make-up of the electronic states", "method": {"name": "r²SCAN, with Löwdin's projections of the states", "program": "our DFT code", "known_error": "In our tests on 61 crystals, our DFT code and VASP agreed within 0.05 eV on a centre and 1 point on a share nine times in ten, but another choice of orbitals often changes a share by 10 to 60% of itself, and typically moves a centre by 0.1 eV, or by 0.3 for an early metal's d and 0.7 for a metal's p."}, "notes": ["Our DFT code projects the states on free atoms' orbitals, made orthogonal by Löwdin's method, and our own script averages over energy, so counts and shares are approximate.", "A shell's centre is the mean energy of the middle 80% of its filled states, over all its element's atoms, and its marks are the means around their 10% and 90% points. Its count includes its share of the bonds, so a formally empty shell has one too.", "Energies are from the Fermi level, and states are counted down to −12 eV, or −17 for Sc 3d. A shell may have gaps between its marks, so its centre is a mean and needn't be a level. Weight in a distant band can pull a mark far out, and the centre too.", "Densities of states are of both spins, and are converged to about 5%, except beside narrow peaks and in dips. Those at the Fermi level are averaged over about 0.1 eV, so beside a steep edge they take in its tail.", "The rest of the states lies in shells that aren't named, such as most elements' outer s, or in no orbital, as between the atoms. Most metals' empty p shells aren't projected on, so their neighbours' counts and shares take in part of that weight.", "The d shell of Sc is wide enough to take in part of the neighbours' states, so its weight in the filled states and at the Fermi level can be too high.", "The remaining notes are on the crystal's structure and ground state.", "r²SCAN can give a metal moments that are too large, or that the real one lacks, and can choose the wrong order."], "structure": {"cell": {"a": 6.244}, "sites": [["Sc", "4a", 0, 0, 0], ["Mn", "4b", 0.5, 0.5, 0.5], ["Rh", "8c", 0.25, 0.25, 0.25]], "relaxed_in": "r²SCAN", "starting_structure": "a calculated one from the Open Quantum Materials Database"}, "values": {"filled_shells": {"Sc 3d": {"electrons_per_atom": 1.8, "centre_eV": -2.56, "lower_mark_eV": -4.3, "upper_mark_eV": -0.6}, "Mn 3d": {"electrons_per_atom": 5.5, "centre_eV": -2.68, "lower_mark_eV": -4.1, "upper_mark_eV": -0.9}, "Rh 4d": {"electrons_per_atom": 8.5, "centre_eV": -2.41, "lower_mark_eV": -4.1, "upper_mark_eV": -0.9}}, "states_at_the_fermi_level_per_eV_per_atom": 0.56, "mean_states_per_eV_per_atom_in_ranges_from_the_fermi_level": {"−1.5 to 0 eV": 1.15, "−0.3 to 0 eV": 0.41, "0 to 0.3 eV": 0.36, "0 to 1.5 eV": 0.38}, "shares_at_the_fermi_level_percent": {"Rh 4d": 34, "Mn 3d": 17, "Sc 3d": 14, "the rest": 34}, "states_at_the_fermi_level_per_eV_per_atom_of_its_element": {"Sc 3d": 0.32, "Mn 3d": 0.39, "Rh 4d": 0.38}}, "ground_state": {"method": "r²SCAN", "program": "our DFT code", "energy_above_hull_meV_per_atom": 14, "magnetic_order": "ferromagnetic"}, "notes_on_the_results": {"notes": ["Within 1.5 eV of the Fermi level the density of states, per eV and atom and averaged over about 0.1 eV, is highest (2.49) at −1.35 eV. Within 1.5 eV of the Fermi level it is lowest (0.17) at +0.60 eV.", "The remaining notes are on the crystal's structure and ground state.", "The crystal lies 14 meV per atom above another structure of this formula, one from OQMD in space group P4/mmm."]}, "run_times": {"this_property": ["Our DFT code, r²SCAN single point with density of states (4 atoms, 10×10×10 k-mesh, 18×18×18 k-mesh for the density of states, spin-polarised): 59 s on 4 vCPUs (Intel Xeon)."]}}